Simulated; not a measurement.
{"formula": "TeSe", "space_group": "I4/m", "property": "relaxed structure and formation energy", "method": {"name": "r²SCAN+rVV10", "program": "dft"}, "notes": ["The values with spin–orbit coupling rest on a further run, with no atom moved. All the others leave it out.", "The hull is built from a list of measured and predicted phases of these elements, in the same method. Most of those were relaxed by a learned potential and then loosely by DFT, which in a few left the potential's cell as it was.", "The states at the Fermi level are averaged over about 0.1 eV.", "The formation energy is relative to trigonal Te and trigonal Se."], "caution": "Some of these results are doubtful; see the notes after them.", "structure": {"cell": {"a": 8.998, "c": 5.848}, "sites": [["Te", "8h", 0.097, 0.2618, 0], ["Se", "8h", 0.2134, 0.6106, 0]], "relaxed_in": "r²SCAN+rVV10", "before_relaxation": {"source": "a calculated one from the Alexandria database", "space_group": "I4/m", "cell": {"a": 10.226, "c": 5.508}, "sites": [["Te", "8h", 0.1106, 0.2651, 0], ["Se", "8h", 0.1673, 0.6395, 0]]}}, "values": {"formation_energy_eV_per_atom": 0.118, "energy_above_hull_meV_per_atom": 134, "cohesive_energy_eV_per_atom": 2.48, "band_gap_eV": 0.0, "states_at_fermi_level_per_eV_per_atom": 0.39, "unenhanced_sommerfeld_coefficient_mJ_per_K2_per_mol_of_atoms": 0.93, "density_g_per_cm3": 5.8, "volume_Å3_per_atom": 29.59, "magnetic_order": "none", "formation_energy_with_spin_orbit_eV_per_atom": 0.116, "band_gap_with_spin_orbit_eV": 0.0, "states_at_fermi_level_with_spin_orbit_per_eV_per_atom": 0.39, "dimensions_of_bonding": 3, "is_polar": false, "nearest_neighbours_Å": {"Te–Se": 2.67}, "neighbours": {"Te": "4 Se (1 at 2.67, 2 at 2.93 and 1 at 3.02 Å) [TeSe₄ square, uneven bonds]", "Se": "4 Te (1 at 2.67, 2 at 2.93 and 1 at 3.02 Å)"}, "lowest_mixture_of_other_formulas": [{"formula": "Te2Se", "space_group": "C2", "share_of_atoms": 0.5, "formation_energy_eV_per_atom": -0.019, "structure_is_from": "our own calculations"}, {"formula": "TeSe2", "space_group": "C2", "share_of_atoms": 0.5, "formation_energy_eV_per_atom": -0.014, "structure_is_from": "the Materials Project"}], "energy_above_that_mixture_meV_per_atom": 134}, "measured": ["Measured on Se0.5Te0.5 (alloy, P3121): optical gap 0.75 eV (approximate, nominal composition, optical absorption)."], "notes_on_the_results": {"notes": ["DFT reaches this structure both by itself and after a learned potential has taken the relaxation's first steps. No distortion of lower symmetry was looked for, except any that an order of spins or orbitals brings, so the crystal may be unstable against one.", "The crystal's relaxation moved far from the starting structure.", "Through its 4 Se, Te shares edges with 2 Te, and corners with 8 Te (Te–Se–Te 77 to 170°).", "Another structure of this formula, one from the Materials Project in space group P1, whose strongest bonds, judged by their lengths, form chains, lies 133 meV per atom below the crystal. That structure has a formation energy of −0.015 eV per atom and 30.1 Å³ per atom, and is listed with 6 atoms in its primitive cell. On its own mesh of k-points, that structure's gap is 0.8 eV in r²SCAN+rVV10 (a full calculation, which looks between those k-points, may find it up to 1 eV narrower, or closed).", "No moments survive from a start with parallel spins."], "on_the_method": {"known_error": "On compounds with a large volume per atom in our tests, it missed measured formation enthalpies by 0.06 eV per atom and volumes by 1.7% on average. Its competing phases and elements may have used any of our builds. Put on one zero, their energies agreed within 0.13 meV per atom in nine of ten, but about one magnetic run in fifty ended in another state."}}, "run_times": {"relaxation_and_ground_state": ["The learned potential PET-MAD, first guess at the structure, which DFT may not use (8 atoms): 11 s on 4 vCPUs (Intel Xeon).", "r²SCAN+rVV10 single point, 4 runs (8 atoms): from 10 s (32 k-points, spin-polarised) to 15 s (160 k-points, spin-polarised, light settings) on 4 vCPUs (AMD EPYC), summing to 46 s.", "r²SCAN+rVV10 relaxation, 5 runs (8 atoms): from 7 s (160 k-points, 2 steps) to 21 s (360 k-points, 9 steps) on 16 vCPUs (AMD EPYC), summing to 73 s.", "r²SCAN+rVV10 relaxation (8 atoms, 48 k-points, 6 steps): 16 s on 4 vCPUs (AMD EPYC).", "r²SCAN+rVV10 single point with band energies (8 atoms, 180 k-points, bands at 125 k-points): 12 s on 16 vCPUs (AMD EPYC).", "r²SCAN+rVV10 single point with density of states (8 atoms, 5×5×5 k-mesh, 10×10×10 k-mesh for the density of states): 7 s on 16 vCPUs (AMD EPYC).", "r²SCAN+rVV10+SOC single point with density of states (8 atoms, 5×5×5 k-mesh, 10×10×10 k-mesh for the density of states): 24 s on 16 vCPUs (AMD EPYC).", "Together these used 36 vCPU-minutes."]}}